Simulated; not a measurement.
{"formula": "C18H8N4Se2Te2", "space_group": "P-1", "property": "Bader charges", "method": {"name": "r²SCAN+rVV10, with Bader's analysis of the density", "program": "our DFT code", "known_error": "In our tests on over 100 crystals, our DFT code's and VASP's mean charges of an element differed by 0.01 e in the median, and by about 0.3 e at most, in perchlorates, where our DFT code's match a calculation with all the electrons."}, "notes": ["Sites are numbered by element in the order of the structure's list, and are given only where an element's atoms differ by 0.05 e or more.", "A Bader charge is not an oxidation state: in a salt it's usually smaller, and in an alloy it also counts how the atoms share the space.", "Our own script averages the atoms' charges, and gives any maximum of the density on a bond between two like atoms of a non-metal or metalloid to those atoms.", "Electrons between the atoms, as in an electride, count as an atom's unless the density has a maximum there.", "The values leave out spin–orbit coupling."], "caution": "The crystal's structure or ground state is in some doubt; see the notes after the results.", "structure": {"cell": {"a": 3.827, "b": 7.347, "c": 16.066, "alpha": 86.84, "beta": 82.82, "gamma": 81.11}, "sites": [["C", "2i", 0.05, 0.0007, 0.0394], ["C", "2i", 0.0602, 0.6837, 0.4892], ["C", "2i", 0.0879, 0.3928, 0.5709], ["C", "2i", 0.1529, 0.5787, 0.5623], ["C", "2i", 0.1772, 0.1207, 0.1922], ["C", "2i", 0.2466, 0.9383, 0.2061], ["C", "2i", 0.3113, 0.6559, 0.6245], ["C", "2i", 0.3913, 0.8372, 0.6185], ["C", "2i", 0.4088, 0.555, 0.6969], ["H", "2i", 0.1084, 0.8254, 0.4808], ["H", "2i", 0.1606, 0.3092, 0.6255], ["H", "2i", 0.1985, 0.2194, 0.2383], ["H", "2i", 0.326, 0.878, 0.2651], ["N", "2i", 0.4683, 0.9844, 0.6167], ["N", "2i", 0.4936, 0.4779, 0.7581], ["Te", "2i", 0.2136, 0.7649, 0.112], ["Se", "2i", 0.0463, 0.2264, 0.0902]], "relaxed_in": "r²SCAN+rVV10", "starting_structure": "a measured one from the Crystallography Open Database"}, "values": {"mean_charges_e": {"C": 0.09, "H": 0.12, "N": -1.31, "Te": 0.88, "Se": 0.44}, "charges_of_unlike_sites_e": {"C1": -0.56, "C2": -0.01, "C3": -0.02, "C4": 0.02, "C5": -0.29, "C6": -0.37, "C7": 0.21, "C8": 0.92, "C9": 0.91, "H1": 0.1, "H2": 0.09, "H3": 0.13, "H4": 0.16, "N1": -1.28, "N2": -1.34}, "mean_basin_volumes_Å3": {"C": 10.3, "H": 5.9, "N": 21.5, "Te": 32.8, "Se": 28.8}}, "ground_state": {"method": "r²SCAN+rVV10", "program": "our DFT code", "energy_above_hull_meV_per_atom": 453, "magnetic_order": "none"}, "notes_on_the_results": {"notes": ["The remaining notes are on the crystal's structure and ground state.", "The ground state's bands, in r²SCAN+rVV10, touch or overlap only slightly, and that functional can close a real gap."]}, "run_times": {"this_property": ["Our DFT code, r²SCAN+rVV10 single point with Bader charges (34 atoms, 220 k-points): 69 s on 16 vCPUs (Intel Xeon)."]}}